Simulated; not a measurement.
{"property": "capture of carriers at a defect's level", "host": "monoclinic HfO₂", "formula": "HfO2", "space_group": "P2_1/c", "defect": "P on a site of O", "symbol": "P_O", "level": "(0/-1)", "lies_on": "site 2 of O's 2 kinds (3 Hf at a mean 2.08 Å in the crystal)", "series": ["Capture at the levels of P_O in monoclinic HfO₂", "Capture at the (0/-1) level of P_O in monoclinic HfO₂, alone and with a neighbouring defect", "Capture at the (0/-1) level of defects on a site of O in monoclinic HfO₂", "Capture at the (0/-1) level of P on an anion's site, in several hosts"], "method": "Every value is calculated by DFT, and not measured, in our plane-wave PAW DFT code. Each is under its method's name: the screened hybrid HSE06; DD-r²SCAN, which is r²SCAN with a share of 1/ε∞ = 0.22 of unscreened exact exchange; the middle-range hybrid HISS; or plain r²SCAN, whose gap is too narrow. The cell has 144 sites, on r²SCAN's lattice, with one mean-value k-point and smooth cutoffs centred on 510 eV (HSE06 and HISS) and 540 eV (DD-r²SCAN and r²SCAN). Each charge's start came from a search of many sites, shapes and spins in r²SCAN and HSE06. HSE06 relaxed those starts. To find two states that a downhill path joins, one charge's structure is then given the other charge and relaxed. Each method relaxed both states at those spins, and followed each along the line through the minima, with closed shells kept unpolarised. Lower electronic states were searched for at both minima's structures, and not at the other points. The points take a looser SCF tolerance than the default, which moved a test's energy by under 0.2 meV. Where the carrier leaves its orbital on the defect, the difference of the two curves is extended as a straight line. Levels have Kumagai and Oba's correction (Phys. Rev. B 89, 195205), and count from that method's own band edges. The ions beyond the cell are added, as a second vibration that a point charge displaces, to the relaxation energies, Huang–Rhys factors, light, barriers and cross-sections. Cross-sections follow Alkauskas, Yan and Van de Walle (Phys. Rev. B 90, 075202), on each method's anharmonic curves. All take HSE06's electron–phonon coupling with the bands within 26 meV of the edge, uncorrected for the cell's charge, and a point charge's Sommerfeld factor at HSE06's harmonic mean mass. That analysis is by our own code. There is no spin–orbit coupling, dispersion term, vibrational entropy or narrowing of the gap by vibrations.", "lab_check": {"result": "This kind missed most of the marks that were set before it was compared with measurements. Only its levels passed. The figures are HSE06's, mostly for Si, Ge and GaN, and no gate oxide or silicon nitride was checked.", "levels": "Passed in HSE06 and DD-r²SCAN, and missed in the other two. 55 of 57 were found, and missed by 0.13 eV on average (10% of the gap), and by up to 0.67. DD-r²SCAN's missed by 0.13, HISS's by 0.18 and r²SCAN's by 0.28. Differences within a host missed by 0.14 eV, which is 90% of their mean size, though those over 0.2 eV had the right sign in 93% of pairs. The only three in oxides (Ga₂O₃ and ZnO) were all about 0.4 eV too shallow (34 to 71% of their depth). HSE06's gaps of GaN and AlN are 8% too narrow, and the other hybrids' 5 to 16% too wide. Oxides' gaps may be further off.", "relaxation_energies": "Missed. 20 were too large by 0.17 eV on average (53% of the measured mean), as an offset and not a factor, and the other hybrids' were larger still. In GaN about 0.07 eV of that comes from how the measured ones are defined. Changes within a host were good to 28%, and those over 0.1 eV had the right sign in 96% of pairs. Ten phonon energies were 37% too low, largely as they leave out the ions beyond the cell.", "light": "Missed. All 16 energies were too low, by 0.45 eV on average (17%; DD-r²SCAN's missed by 12% and HISS's by 11%) and by up to 1.3 in ZnO, though changes over 0.2 eV within a host all had the right sign. Ten widths in GaN were within 11% on average, but their order was unreliable.", "cross_sections": "Missed badly. 30 of 44 got a value. The 16 that release under three times their relaxation energy were off by a median factor of 10, and by up to 10⁵. The other 14 were off by a median factor of about 6,000, and by up to 10¹⁰ or more, nearly all too low, as were all 7 at attractive centres.", "barriers": "Missed. The cross-sections' own had a value for only 11, which missed by 0.02 eV on average, or as much as their size. Of the 16 classical barriers on the curves, 8 were under 0.1 eV, and the rest were 0.12 to 2.3 eV. So a high barrier or a small cross-section here doesn't show that the real capture is slow."}, "known_error": "A random sample, of 69 levels of 25 defects, was repeated in HSE06 in a cell about twice as large, at one k-point. In gaps over 2 eV the levels moved by 0.3% of the gap on average, the relaxation energies by 1.5% of their mean and the barriers by 5% of theirs. In narrower gaps those were 1.3%, 7% and 27%, the last mostly in a few cases. Cross-sections typically moved under twofold, but at worst by over 10⁵ (in Ge). By the later, fuller set of those repeats, about one in nine distances between the minima, and one in seven Huang–Rhys factors, moved by 10% or more. Searching 26 crossings in all coordinates changed their barriers by about 20% of their mean, and lowered 5 by over 0.1 eV. In a small cell, VASP's HSE06 repeated 172 sums of the two relaxation energies to 0.3% of their mean in the wider gaps, and to 0.5% in the narrower. In one more it ended in another electronic state, and was 55% higher. A barrier that rests on an extended curve is rough. Searching 47 defects again, with three times the random moves, found a state that was over 0.1 eV lower at 5 of their 154 stable charges (3%), all in oxides.", "definitions": "Q is the mass-weighted distance along the straight line from the higher charge's minimum (x = 0) to the lower's (x = 1). A charge's relaxation energy is its energy at the other's structure above its own minimum. Its phonon energy is from the cell's curvature along Q about that minimum, and its Huang–Rhys factor counts the phonons in its relaxation. A barrier on the curves is the least classical energy at which the two states meet, with the carrier at its band's edge. Tunnelling or a crossing off the line can make a real activation energy far lower, and a repulsive centre's field adds to it. Marcus's is (released − λ)²/4λ, for the mean relaxation energy λ, where the two are within twofold. A capture is inverted if it releases more than the final charge's relaxation energy. Light's energies are vertical ones, between the level and that band's edge. They're given where they lie in the gap and both charges keep the carrier on the defect, and don't show that it glows. A width is at half height, for a Gaussian. It takes one vibration along the line for all those in the cell, and so is narrower than they would give wherever soft and stiff ones both take part. A cross-section is for direct capture by many phonons alone, into one final structure, and is the coefficient over √(3kT/m), with the density-of-states mass. It leaves out capture through excited or hydrogen-like states, other vibrations, Auger capture and light, so a real one can be far larger. The carrier is taken to be in its band, though many oxides trap holes by themselves. A host's atom between the sites, with an empty site beside it, has sometimes just swung aside by about 1 Å, with its bonds whole. A small v is a vacancy.", "notes_with_values_in_HSE06_unless_they_name_another_method": ["In this host HSE06 traps a hole with no defect, about 0.11 eV from its band's edge. So a defect binds one only by as much as its level is deeper than that."], "band_gap_eV": {"HSE06": 5.72, "DD-r²SCAN": 6.58, "HISS": 6.58, "r²SCAN": 4.59}, "level_above_valence_band_eV": {"HSE06": 3.26, "DD-r²SCAN": 3.75, "HISS": 3.88, "r²SCAN": 2.55}, "distance_between_the_minima_u½Å": {"HSE06": 2.21, "DD-r²SCAN": 2.19, "HISS": 2.21, "r²SCAN": 2.14}, "longest_move_of_an_atom_Å": {"HSE06": 0.15, "DD-r²SCAN": 0.16, "HISS": 0.16, "r²SCAN": 0.15}, "part_of_each_relaxation_energy_from_ions_beyond_the_cell_eV": 0.28, "states": [{"charge": 0, "net_spin_μB": 1, "structure_in_HSE06": "One P lies 0.96 Å from a 3-fold site of O, with 4 Hf at 2.42 to 2.77 Å and 8 O at 2.60 to 2.99 Å. Only an atom's twelve nearest neighbours are counted, and others may be as near as the last.", "relaxation_energy_eV": {"HSE06": 0.93, "DD-r²SCAN": 0.95, "HISS": 0.99, "r²SCAN": 0.88}, "phonon_energy_meV": {"HSE06": 33, "DD-r²SCAN": 34, "HISS": 34, "r²SCAN": 33}, "Huang_Rhys_factor": {"HSE06": 23.0, "DD-r²SCAN": 23.0, "HISS": 24.0, "r²SCAN": 22.0}}, {"charge": -1, "net_spin_μB": 0, "structure_in_HSE06": "One P lies 0.86 Å from a 3-fold site of O, with 5 Hf at 2.39 to 3.05 Å and 7 O at 2.72 to 2.95 Å. Only an atom's twelve nearest neighbours are counted, and others may be as near as the last.", "relaxation_energy_eV": {"HSE06": 0.97, "DD-r²SCAN": 0.99, "HISS": 1.03, "r²SCAN": 0.91}, "phonon_energy_meV": {"HSE06": 35, "DD-r²SCAN": 36, "HISS": 37, "r²SCAN": 35}, "Huang_Rhys_factor": {"HSE06": 23.0, "DD-r²SCAN": 23.0, "HISS": 24.0, "r²SCAN": 21.0}}], "electron_capture": {"reaction": "P_O(0) + e⁻ → P_O(-1)", "centre": "neutral", "energy_released_eV": {"HSE06": 2.46, "DD-r²SCAN": 2.83, "HISS": 2.69, "r²SCAN": 2.04}, "Marcus's_barrier_eV": {"HSE06": 0.59, "DD-r²SCAN": 0.88, "HISS": 0.71, "r²SCAN": 0.37}, "emitted_light_eV": {"HSE06": 1.48, "DD-r²SCAN": 1.84, "HISS": 1.66, "r²SCAN": 1.13}, "its_width_at_0_K_eV": {"HSE06": 0.51, "DD-r²SCAN": 0.52, "HISS": 0.53, "r²SCAN": 0.5}, "absorbed_light_that_frees_the_carrier_eV": {"HSE06": 3.39, "DD-r²SCAN": 3.78, "HISS": 3.68, "r²SCAN": 2.92}, "direct_multiphonon_cross_section_at_300_K_cm²": {"HSE06": 1.4e-20, "DD-r²SCAN": 5.7e-23, "HISS": 1.4e-21, "r²SCAN": 1.1e-18}, "its_range_among_the_hybrids_in_decades": 2.4, "in_HSE06": {"coupling_eV_per_u½Å": 0.014, "coupling_taken_at": "P_O(-1)", "Sommerfeld_factor_at_300_K": 1.0, "coefficient_at_300_K_cm³_per_s": 1.3e-13, "cross_section_cm²": {"150 K": 2.1e-21, "450 K": 9.8e-20}, "its_activation_energy_near_300_K_eV": 0.11}}, "hole_capture": {"reaction": "P_O(-1) + h⁺ → P_O(0)", "centre": "attractive", "energy_released_eV": {"HSE06": 3.26, "DD-r²SCAN": 3.75, "HISS": 3.88, "r²SCAN": 2.55}, "barrier_rests_on_an_extended_curve_in": "HSE06, DD-r²SCAN and HISS", "barrier_on_the_curves_eV": {"DD-r²SCAN": "over 2.5", "HISS": "over 2.5"}, "Marcus's_barrier_eV": {"HSE06": 1.4, "DD-r²SCAN": 1.98, "HISS": 2.06, "r²SCAN": 0.76}, "emitted_light_eV": {"HSE06": 2.33, "DD-r²SCAN": 2.8, "HISS": 2.9, "r²SCAN": 1.67}, "its_width_at_0_K_eV": {"HSE06": 0.5, "DD-r²SCAN": 0.5, "HISS": 0.51, "r²SCAN": 0.48}, "absorbed_light_that_frees_the_carrier_eV": {"HSE06": 4.24, "DD-r²SCAN": 4.74, "HISS": 4.91, "r²SCAN": 3.46}, "doubts_on_the_cross_section": "In HSE06 the capture releases over three times its relaxation energy, where one vibration gives far too little, and other routes usually take over. An attractive centre often captures much faster through its hydrogen-like states.", "direct_multiphonon_cross_section_at_300_K_cm²": {"HSE06": "under 1e-24", "DD-r²SCAN": "under 1e-24", "HISS": "under 1e-24", "r²SCAN": 1.5e-22}, "in_HSE06": {"coupling_eV_per_u½Å": 0.0035, "coupling_taken_at": "P_O(0)", "Sommerfeld_factor_at_300_K": 15.0}}, "agreement_between_methods": {"the_level_lies": {"in the gap's upper half": "HSE06, DD-r²SCAN, HISS and r²SCAN"}, "the_lower_barrier_on_the_curves_is": {"the electron's": "HSE06, DD-r²SCAN, HISS and r²SCAN"}, "the_electron's_capture_is": {"inverted": "HSE06, DD-r²SCAN, HISS and r²SCAN"}, "the_hole's_capture_is": {"inverted": "HSE06, DD-r²SCAN, HISS and r²SCAN"}, "range_of_λ_among_the_hybrids_as_percent_of_its_mean": 5}, "atoms_in_HSE06": {"orbital_that_takes_the_carrier": "By Löwdin's projections at x = 0.5 and one k-point, which can make like atoms differ, it has 55% on P1 (mostly p), 8% on Hf2 (mostly d) and 6% on Hf3 (mostly d), and 1% on the half of the atoms that is furthest from the defect.", "bonds_and_near_distances_that_change_most_Å_from_0_to_-1": ["Hf3–P1 2.750 → 2.570", "Hf5–P1 3.177 → 3.049", "O3–Hf6 2.235 → 2.121", "Hf2–O4 2.275 → 2.352", "Hf4–P1 2.769 → 2.844", "Hf2–P1 2.449 → 2.389"], "columns": "atom | place at x = 0, in Å from the defect's middle | move to x = 1, in Å | moments at x = 0 and 1, in μB | Bader charges likewise", "nearest_atoms": ["P1 | 0.00 0.00 0.00 | -0.06 -0.03 -0.14 | 0.53 0.00 | -1.00 -1.43", "Hf1 | 2.26 0.69 -0.51 | -0.07 -0.01 0.01 | 0.02 0.00 | 2.61 2.58", "Hf2 | -1.09 -2.19 -0.01 | 0.03 0.00 0.02 | 0.08 0.00 | 2.61 2.57", "O1 | 1.03 2.38 0.08 | 0.05 0.05 0.00 | 0.04 0.00 | -1.35 -1.36", "O2 | -0.33 -1.63 2.03 | -0.03 -0.04 0.07 | 0.06 0.00 | -1.34 -1.36", "Hf3 | -0.45 0.20 -2.71 | 0.01 0.02 0.04 | 0.05 0.00 | 2.69 2.63", "O3 | -1.53 1.74 -1.50 | -0.08 0.10 -0.07 | 0.07 0.00 | -1.40 -1.41", "Hf4 | -1.28 0.14 2.45 | 0.01 -0.02 -0.02 | 0.00 0.00 | 2.72 2.72", "O4 | -2.01 -1.01 -1.72 | -0.07 0.00 -0.03 | 0.01 0.00 | -1.41 -1.41", "O5 | 0.79 -3.02 0.16 | -0.01 -0.07 0.05 | 0.02 0.00 | -1.37 -1.37", "Hf5 | -3.08 0.57 -0.50 | 0.06 -0.01 -0.02 | 0.01 0.00 | 2.77 2.76", "Hf6 | -2.68 2.76 -3.12 | -0.01 0.02 -0.01 | 0.01 0.00 | 2.77 2.77"]}, "curves_in_HSE06": {"columns": "x | Q in u½Å | the cell's energy in eV above its own minimum, of P_O(0) | of P_O(-1). Brackets mark a point that the curve leaves out, as one charge's electrons are changing their state there or before it, and a dash one that wasn't obtained.", "points": ["-2.06 | -4.56 | 2.589 | (5.446)", "-1.50 | -3.32 | 1.395 | 3.916", "-0.98 | -2.16 | 0.597 | 2.547", "-0.47 | -1.04 | 0.138 | 1.449", "0.00 | 0.00 | 0.000 | 0.689", "0.25 | 0.55 | 0.040 | 0.392", "0.50 | 1.11 | 0.161 | 0.177", "0.75 | 1.66 | 0.364 | 0.045", "1.00 | 2.21 | 0.649 | 0.000", "1.44 | 3.20 | 1.365 | 0.146", "1.89 | 4.20 | 2.367 | 0.610", "2.34 | 5.19 | (3.604) | 1.412", "2.80 | 6.21 | – | 2.615"]}, "host_crystal": {"primitive_cell_Å": ["5.1136 0.0000 -0.0068", "0.0000 5.1816 0.0000", "-0.8647 0.0000 5.2237"], "supercell_matrix": [[-1, 2, -1], [1, 2, 1], [2, -1, -1]], "nearest_image_Å": 12.4, "means_over_directions_in_r²SCAN": {"optical_permittivity": 4.55, "static_permittivity": 17.6, "mean_longitudinal_optical_phonon_meV": 83}, "masses_of_one_band_and_valley_in_HSE06": {"electron": {"density_of_states": 1.6, "harmonic_mean": 1.3}, "hole": {"density_of_states": 3.1, "harmonic_mean": 2.7}}}, "notes_on_the_results": {"notes_with_values_in_HSE06_unless_they_name_another_method": ["P_O(0) is never the lowest charge (a negative U), by at least 0.23 eV: +1 and -1 are equal at 3.49 eV from the valence band's edge."]}, "run_times": ["HSE06 relaxation and search for lower electronic states in our DFT code, 3 runs (144 atoms): 29 to 36 s each on one H200.", "HSE06 in our DFT code: both charges' relaxations, the points of both curves, and the searches for lower electronic states (144 atoms): 259 s on one H200.", "HSE06 relaxation of the perfect supercell, and band edges in the primitive cell, in our DFT code (144 atoms): 19 s on one H200.", "HSE06 electron–phonon couplings with the band edges in our DFT code (144 atoms): 155 s on one H200.", "DD-r²SCAN in our DFT code: both charges' relaxations, the points of both curves, and the searches for lower electronic states (144 atoms): 291 s on one H200.", "DD-r²SCAN relaxation of the perfect supercell, and band edges in the primitive cell, in our DFT code (144 atoms): 17 s on one H200.", "HISS in our DFT code: both charges' relaxations, the points of both curves, and the searches for lower electronic states (144 atoms): 304 s on one H200.", "HISS relaxation of the perfect supercell, and band edges in the primitive cell, in our DFT code (144 atoms): 49 s on one H200.", "r²SCAN in our DFT code: both charges' relaxations, the points of both curves, and the searches for lower electronic states (144 atoms): 791 s on 32 vCPUs (AMD EPYC).", "r²SCAN relaxation of the perfect supercell, and band edges in the primitive cell, in our DFT code (144 atoms): 20 s on 32 vCPUs (AMD EPYC)."]}